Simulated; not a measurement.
{"defect": "O in place of N", "place": "in the electrode's outer plane at interface 1", "stack": "monoclinic HfO₂(010) between TiN(001) electrodes", "series": ["The electrode's outermost N site at interface 1, in a stack of monoclinic HfO₂(010) between TiN(001) electrodes, by what takes it", "O in place of N, in a stack of monoclinic HfO₂(010) between TiN(001) electrodes, by its depth"], "model": "The clean cell has 288 atoms and an area of 107 Å², with sides of 10.6 and 10.7 Å. It repeats the electrode and the oxide with no vacuum, so it's a shorted capacitor with two interfaces, whose outer planes of metal are 21.5 Å apart. The electrode is 5 atomic planes of rock-salt TiN(001). It's strained by +2.5% and −3.0% in the plane, to fit the oxide, which has r²SCAN's lattice. The oxide has its exact formula, with no further oxygen for the electrode. From interface 1 to 2, its planes of 8 cations have 12, 12, 16, 16, 16, 16, 13 and 11 O atoms before, between and after them. The electrode has drawn O outwards, so that the oxide's outer layers are rebuilt and have O vacancies of their own. The learned potential PET-MAD annealed its faces from 2200 K, with springs that kept the electrode whole and the layers from mixing. r²SCAN took the lowest of 3 such stacks, tried 14 local disturbances on it (none of the last round lowered it by over 0.06 eV), and relaxed its atoms and period. It is one model, and a real interface has many structures. ", "method": "Plane-wave PAW DFT, with waves that fade out about a cutoff of 510 eV and end at 561, a shifted 2×2×1 k-mesh and 0.2 eV of Gaussian smearing, extrapolated to none. The meta-GGA r²SCAN relaxed all the atoms. The screened hybrid HSE06, the meta-GGA LAK and the GGA PBEsol are single points on its structures. Each functional's last run had a search for lower electronic states, and a free spin unless a note says otherwise. A hybrid gives the oxide the widest gap of these, and is the least suited to the metal. The learned potential PET-MAD relaxed 11 starts at this site. r²SCAN relaxed 1 of the resulting forms. Before r²SCAN's lowest form was chosen, another learned potential relaxed 64 distortions of the best so far, which gave no new form to try. The lattice is the clean stack's. Every formation energy includes r²SCAN's step to a 4×4×1 mesh, which is +0.04 eV. The oxide's band edges are its bulk's in the same functional, lined up by the potential at its inner atoms. The cell is neutral, so any charge on the defect comes from the electrodes, whose Fermi level sets it. Every value is for this cell's 9.4 × 10¹³ defects per cm², with no correction to a lone defect. Inside the oxide that density favours smaller charges, lowers a positive defect's levels and raises a negative one's. No value has vibrations or temperature.", "known_errors": "Against 10 measured barriers for electrons, in stacks with stoichiometric interfaces, HSE06 was 1.34 eV off on average (42% of their size), mostly too low. That failed our check, as it did no better between like cases than predicting no change. Against 8 measured barriers for electrons, in stacks with oxidised interfaces, HSE06 was 0.80 eV off on average (25% of their size), mostly too low. That failed our check, as it did no better between like cases than predicting no change. A defect's shift of the barrier had the measured sign in 9 of 9 cases in HSE06, as a median over sites, though 7 of those medians were under 0.1 eV. No formation energy or size of a shift was checked. Where this model's barriers differ from a real gate's, a defect inside the oxide can take another charge there, and its energy differs by about its charge times that. In r²SCAN, doubling the cell's area (at one k-point) lowered the formation energies of charged defects inside the oxide by 0.07 to 0.21 eV in HfO₂ (four cases, averaging 3.5% of their mean size) and by 0.4 to 0.5 eV in SiO₂ (three, 23%). It moved two in amorphous Al₂O₃ by −0.1 and +0.7 eV, the second of which had rebuilt the small cell's glass, and two at an interface by up to 0.06 eV. A harder search, from other random starts, agreed within 0.02 eV in 22 of 23 sampled cases, and lowered one O vacancy in a glass by 1.4 eV (23%). Both used only PET-MAD. Further starts from another learned potential lowered 5 of 50 cases by over 0.1 eV, by a median of 0.4 eV (19%) and up to 4.8, and the method says whether this case had those. No search annealed, so a lower form can still be missed, above all in a glass.", "notes": ["The clean oxide has filled states of its own in its gap, 0.6 eV under the Fermi level in r²SCAN."], "conventions": "A formation energy exchanges atoms with O₂ molecules and N₂ molecules. Edges and peaks count from the Fermi level, and the near atoms' places from the defect, with z rising through the oxide from interface 1 to 2. The barrier runs from the Fermi level to the oxide's conduction edge. The bands' shift fades towards a far electrode because the two are shorted. The barrier's shift follows that of the bands back to the nearer interface, and a positive one raises the electrode's effective work function.", "the_site_in_the_clean_stack_in_r²SCAN": [{"atom": "N109", "bonds_angstrom": ["Ti 2.04", "Ti 2.07", "Ti 2.09", "Ti 2.12", "Ti 2.13"], "bader_charge": -1.71}], "formation_energy_eV": {"HSE06": -2.0, "LAK": -2.14, "r²SCAN": -2.13, "PBEsol": -2.08}, "shift_of_that_barrier_eV": {"HSE06": -0.07, "LAK": -0.06, "r²SCAN": -0.06, "PBEsol": -0.06}, "agreement_of_the_functionals": {"formation_energy": "the same sign in all, with a spread of 0.14 eV, or 7% of its mean size", "shift_of_the_barrier": "the same sign in all, with a spread of 0.01 eV, or 16% of its mean size"}, "relaxed_structure": {"r²SCAN": {"bonds_angstrom": {"O289": {"Ti94": 2.12, "Ti103": 2.14, "Ti120": 2.18, "Ti113": 2.2, "Ti114": 2.22}}, "largest_move_of_a_host_atom_angstrom": {"within 5 Å": 0.13, "beyond": 0.04}, "near_atoms_angstrom": {"O289": [0.0, 0.0, 0.0], "Ti94": [-0.01, 0.03, -2.12], "Ti103": [-0.34, -2.11, -0.05], "Ti120": [2.15, -0.3, 0.0], "Ti113": [0.25, 2.18, 0.19], "Ti114": [-2.16, 0.48, -0.04], "N108": [2.33, 1.7, 0.03], "O128": [-2.09, 0.26, 2.0], "N97": [-2.37, -1.7, 0.1], "N90": [2.05, -0.4, -2.06], "N81": [0.29, 2.11, -2.03], "N73": [-0.32, -2.08, -2.08], "N82": [-2.06, 0.43, -2.09], "N99": [1.72, -2.46, 0.13], "N102": [-1.79, 2.51, 0.05], "O123": [-0.09, 2.27, 2.19], "O143": [-0.36, -2.17, 2.27]}}}, "electrons": {"HSE06": {"oxide_edges_nearest_the_defect_in_the_clean_stack_eV": {"valence": -4.67}, "bader_charges": {"O289": -1.43, "Ti94": 1.88, "Ti103": 1.85, "Ti120": 1.95, "Ti113": 2.03, "Ti114": 1.96}, "their_changes_from_the_clean_stack": {"Ti94": 0.02, "Ti103": -0.01, "Ti120": 0.01, "Ti113": 0.01, "Ti114": 0.01}, "spin_on_the_near_atoms_muB": 0.0, "shift_of_the_oxide's_bands_eV_by_distance_from_that_interface": {"5 Å": -0.06, "8 Å": -0.05, "11 Å": -0.04, "14 Å": -0.03, "17 Å": -0.02}}, "LAK": {"oxide_edges_nearest_the_defect_in_the_clean_stack_eV": {"valence": -3.98}, "bader_charges": {"O289": -1.42, "Ti94": 1.9, "Ti103": 1.87, "Ti120": 1.96, "Ti113": 2.03, "Ti114": 1.97}, "their_changes_from_the_clean_stack": {"Ti94": 0.01, "Ti103": -0.01, "Ti120": 0.0, "Ti113": 0.0, "Ti114": 0.01}, "spin_on_the_near_atoms_muB": 0.0, "shift_of_the_oxide's_bands_eV_by_distance_from_that_interface": {"5 Å": -0.05, "8 Å": -0.04, "11 Å": -0.03, "14 Å": -0.03, "17 Å": -0.02}}, "r²SCAN": {"oxide_edges_nearest_the_defect_in_the_clean_stack_eV": {"valence": -3.81}, "bader_charges": {"O289": -1.4, "Ti94": 1.83, "Ti103": 1.81, "Ti120": 1.9, "Ti113": 1.97, "Ti114": 1.91}, "their_changes_from_the_clean_stack": {"Ti94": 0.02, "Ti103": 0.0, "Ti120": 0.01, "Ti113": 0.0, "Ti114": 0.01}, "spin_on_the_near_atoms_muB": 0.0, "shift_of_the_oxide's_bands_eV_by_distance_from_that_interface": {"5 Å": -0.05, "8 Å": -0.04, "11 Å": -0.03, "14 Å": -0.03, "17 Å": -0.02}}, "PBEsol": {"oxide_edges_nearest_the_defect_in_the_clean_stack_eV": {"valence": -3.33}, "bader_charges": {"O289": -1.34, "Ti94": 1.73, "Ti103": 1.72, "Ti120": 1.8, "Ti113": 1.87, "Ti114": 1.8}, "their_changes_from_the_clean_stack": {"Ti94": 0.02, "Ti103": 0.0, "Ti120": 0.01, "Ti113": 0.01, "Ti114": 0.01}, "spin_on_the_near_atoms_muB": 0.0, "shift_of_the_oxide's_bands_eV_by_distance_from_that_interface": {"5 Å": -0.04, "8 Å": -0.04, "11 Å": -0.03, "14 Å": -0.02, "17 Å": -0.02}}}, "run_times": ["search of the defect's forms with the learned potential PET-MAD (288 atoms): 144 s on 16 vCPUs (AMD EPYC).", "relaxation with r²SCAN, 2 runs (288 atoms): 193 to 303 s each on 16 vCPUs (AMD EPYC).", "single point with r²SCAN, 4 runs (288 atoms): 319 to 1,004 s each on 32 vCPUs (AMD EPYC).", "relaxations with a learned potential, and not DFT (288 atoms): 8 s on one shared H100.", "single point with HSE06, 2 runs (288 atoms): 215 to 379 s each on one H200.", "single point with LAK, 2 runs (288 atoms): 1,003 to 1,263 s each on 32 vCPUs (AMD EPYC, Intel Xeon).", "single point with PBEsol, 2 runs (288 atoms): 452 to 860 s each on 32 vCPUs (AMD EPYC)."]}